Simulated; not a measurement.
{"formula": "CsCN7", "space_group": "P2_12_12_1", "property": "surface energy and band edges", "of": {"face": "(0 0 1)", "termination": "N, with N at 0.68 Å beneath it as cut"}, "method": {"name": "r²SCAN on a slab, with HSE06 for the band edges that are marked so", "program": "dft", "known_error": "In our tests on ten faces, ionisation energies were on average 0.4 eV off in HSE06 and 0.8 in r²SCAN, and up to 1.1 and 1.7 too low (MgO), and seven faces' affinities 0.3 and 0.4 eV off on average, and up to 0.9 and 1.2; the surface energy is untested."}, "notes": ["The cut isn't flat, but goes round some atoms.", "The cut breaks 12.8 Cs–N (3.63 to 3.81 Å) bonds per nm², for the two new faces together.", "The slab is bare and stoichiometric. A learned potential (PET-OMat) chose its cut and starting positions, from which r²SCAN relaxed it, with its middle held. A reconstruction may have been missed.", "The remaining notes are on the crystal's structure and ground state.", "The gap in r²SCAN is typically 20 to 30% too narrow, by our tests."], "caution": "Some of these results are doubtful; see the notes after them.", "values": {"surface_energy_J_per_m2": 0.06, "ionisation_energy_eV": 6.49, "electron_affinity_eV": 2.84, "ionisation_energy_hse06_eV": 6.89, "electron_affinity_hse06_eV": 2.3, "gap_at_face_eV": 3.65, "tensile_surface_stress_averaged_over_directions_N_per_m": 0.1, "outer_atoms_move_out_from_slab_middle_A": {"N": -0.17}}, "structure": {"cell": {"a": 4.32, "b": 7.229, "c": 18.715}, "sites": [["Cs", "4a", 0.0808, 0.1415, 0.1723], ["C", "4a", 0.1746, 0.8425, 0.887], ["N", "4a", 0.0409, 0.0413, 0.4761], ["N", "4a", 0.0439, 0.4273, 0.9874], ["N", "4a", 0.0462, 0.0018, 0.8663], ["N", "4a", 0.0767, 0.6974, 0.8495], ["N", "4a", 0.1087, 0.1801, 0.4416], ["N", "4a", 0.1259, 0.2712, 0.6968], ["N", "4a", 0.1442, 0.4505, 0.6868]], "relaxed_in": "r²SCAN", "starting_structure": "a measured one from the Crystallography Open Database", "slab": {"atoms": 72, "thickness_A": 37.4, "surface_cell": {"a": 4.32, "b": 7.23, "gamma": 90.0}}}, "ground_state": {"method": "r²SCAN", "program": "dft", "energy_above_hull_meV_per_atom": 363, "magnetic_order": "none"}, "notes_on_the_results": {"notes": ["The face is weakly bound and r²SCAN lacks long-range dispersion forces, so its surface energy may be too low."]}, "run_times": {"this_property": ["The learned potential PET-OMat, first guess at the structure, which DFT may not use (36 atoms): 25 s on 4 vCPUs (AMD EPYC).", "The learned potential PET-OMat, screening and relaxations of candidate slabs, 5 runs: from 8 s (at most 128 atoms) to 21 min (at most 128 atoms, 9 faces) on 16 vCPUs (AMD EPYC), summing to 51 min.", "r²SCAN relaxation in a fixed cell, 7 runs (cell with vacuum): from 23 s (36 atoms, 12 k-points, 11 steps) to 4.4 min (216 atoms, 2 k-points, 7 steps) on 16 vCPUs (Intel Xeon), summing to 15 min.", "r²SCAN single point, 13 runs: from 18 s (36 atoms, 15 k-points, cell with vacuum) to 6.8 min (216 atoms, 6 k-points, cell with vacuum) on 16 vCPUs (Intel Xeon), summing to 25 min.", "r²SCAN single point, 2 runs (36 atoms): 31 s (6 k-points, cell with vacuum) and 49 s (30 k-points) on 4 vCPUs (Intel Xeon).", "r²SCAN single point with band energies, 3 runs (cell with vacuum): from 80 s (72 atoms, 15 k-points, bands at 26 k-points) to 8.0 min (216 atoms, 6 k-points, bands at 11 k-points) on 16 vCPUs (Intel Xeon), summing to 14 min.", "r²SCAN single point with band energies, 2 runs (36 atoms, bands at 1 k-point): 36 s (15 k-points) and 39 s (18 k-points) on 4 vCPUs (Intel Xeon).", "HSE06 single point with band energies (36 atoms, 15 k-points, bands at 4 k-points): 58 s on 16 vCPUs (Intel Xeon).", "HSE06 single point, 3 runs (cell with vacuum): from 67 s (36 atoms, 6 k-points) to 4.1 min (144 atoms, 2 k-points) on 16 vCPUs (Intel Xeon), summing to 8.1 min.", "Together these used 30 vCPU-hours.", "These runs were for 4 cuts of its faces together."]}}